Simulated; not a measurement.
{"formula": "ScSbO3", "space_group": "C2/c", "property": "band gap under pressure", "method": {"name": "r²SCAN, from cells of slightly less and more volume with the shape and atoms relaxed, at 0 K", "program": "dft", "known_error": "In our tests of r²SCAN on nine mostly stiff crystals without moments, the gap's dE/d ln V was on average 1.0 eV from the measured one and its dE/dP 7 meV per GPa, though a soft crystal's error per GPa can be many times that."}, "notes": ["The slopes leave out spin–orbit coupling, which can change them.", "The remaining notes are on the crystal's structure and ground state.", "The gap in r²SCAN is typically 20 to 30% too narrow, by our tests."], "values": {"gap_slope_with_pressure_meV_per_GPa": -34.3, "gap_slope_with_log_volume_eV": 2.39, "least_direct_gap_slope_with_log_volume_eV": 2.42, "hydrostatic_bulk_modulus_GPa": 69.7}, "structure": {"cell": {"a": 9.857, "b": 5.871, "c": 10.071, "beta": 106.9}, "sites": [["Sc", "4c", 0.25, 0.25, 0], ["Sc", "4e", 0, 0.2416, 0.25], ["Sb", "8f", 0.1418, 0.3444, 0.645], ["O", "8f", 0.0872, 0.328, 0.0904], ["O", "8f", 0.1468, 0.4614, 0.8331], ["O", "8f", 0.1662, 0.0404, 0.3636]], "relaxed_in": "r²SCAN", "starting_structure": "a guess, made by putting other elements into another crystal's structure, and relaxing or resizing it with learned potentials"}, "ground_state": {"method": "r²SCAN", "program": "dft", "energy_above_hull_meV_per_atom": 74, "band_gap_eV": 3.39, "band_gap_with_spin_orbit_eV": 3.37, "magnetic_order": "none"}, "notes_on_the_results": {"notes": ["With 2% less and more volume (steps of 0.02 in ln V), and the shape and atoms relaxed, the pressure changes by +1.44 and −1.35 GPa, which is a bulk modulus of 69.7 GPa. Each 1% of volume changes a by 0.28%, b by 0.56% and c by 0.17%, and the angles too.", "The r²SCAN gap changes by −47 meV when squeezed and by +49 meV when stretched, so dE/d ln V is 2.39 eV and dE/dP is −34.3 meV per GPa.", "The least direct gap changes by −52 meV when squeezed and by +45 meV when stretched, so its dE/d ln V is 2.42 eV and its dE/dP is −34.7 meV per GPa."]}, "run_times": {"this_property": ["r²SCAN relaxation in a fixed cell, 7 runs (20 atoms, 192 k-points): from 20 s (2 steps) to 68 s (5 steps) on 16 vCPUs (Intel Xeon), summing to 5.1 min.", "r²SCAN single point with band energies, 3 runs (20 atoms, 32 k-points, bands at 41 k-points): 10 to 16 s each on 16 vCPUs (Intel Xeon), summing to 37 s.", "Together these used 91 vCPU-minutes."]}}